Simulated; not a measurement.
{"formula": "AuGeAs", "space_group": "C2", "property": "Mössbauer parameters", "of": {"nucleus": "197Au"}, "method": {"name": "r²SCAN", "program": "dft", "known_error": "Those of linear gold(I) were 11 to 38% too small, and those of square-planar gold(III) up to 1.9 mm/s off, most of all where the measured one is near zero."}, "notes": ["Spin–orbit coupling is left out, which can move the gradients at and beside Au. In our tests it moved some heavy elements' by next to nothing, and Bi's in Bi₂Se₃ by over half.", "The line was fitted to shifts from −1.47 to +2.45 mm/s, so one outside that range may be further off."], "caution": "The crystal's structure or ground state is in some doubt; see the notes after the results.", "structure": {"cell": {"a": 7.51, "b": 6.267, "c": 6.338, "beta": 118.85}, "sites": [["Au", "4c", 0.2486, 0, 0.2468], ["Ge", "4c", 0.1858, 0.3693, 0.0791], ["As", "4c", 0.1853, 0.1255, 0.5851]], "relaxed_in": "r²SCAN", "starting_structure": "a calculated one from the Materials Project"}, "values": {"sites": {"Au": {"isomer_shift_mm_per_s": null, "quadrupole_splitting_mm_per_s": 4.58, "Vzz_1e21_V_per_m2": 43.1, "asymmetry": 0.13, "Vzz_axis": "at 89° to its shortest bond (to Ge)"}}}, "ground_state": {"method": "r²SCAN", "program": "dft", "energy_above_hull_meV_per_atom": 36, "magnetic_order": "none"}, "notes_on_the_results": {"notes": ["The parameters are for atoms at rest. Velocities are for the γ ray of 77.3 keV. The splitting has the sign of eQVzz, for the ground level's tabulated quadrupole moment Q of +547 mb (Stone, IAEA, INDC(NDS)-0833, 2021).", "At Au the isomer shift comes out as +3.63 mm/s.", "By Löwdin's projections in the DFT code, Au's d orbitals hold 9.53 electrons, and dxy + dx²−y² − (dxz + dyz)/2 − dz² is −0.28, with z along the axis of Vzz. These counts move charge from anions to cations, so they compare only between sites with like neighbours, and to about 0.03 electron. A positive imbalance makes Vzz more positive, but uneven p orbitals, which aren't counted, often outweigh it.", "The isomer shift is against a source in Pt, from the density at the nucleus by a straight line that is fitted to the measured shifts of 12 sites. It misses those by nearly a fifth of their range, so the shift isn't given as a value.", "The remaining notes are on the crystal's structure and ground state.", "The crystal lies 36 meV per atom above another structure of this formula, one from our own calculations in space group Cc.", "In r²SCAN, a gap as narrow as this crystal's is often half the real one, or less."]}, "run_times": {"this_property": ["r²SCAN single point with electric field gradients (6 atoms, 300 k-points): 31 s on 4 vCPUs (Intel Xeon).", "r²SCAN single point (6 atoms, 300 k-points): 26 s on 4 vCPUs (AMD EPYC).", "Together these used 3.8 vCPU-minutes."]}}